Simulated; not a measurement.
{"series": "Capture at the (-1/-2) level of H_i in diamond, alone and with a neighbouring defect", "what_changes": "the neighbour", "about": "These values are gathered from the members' own records, and the series may have further members that aren't given here. A pair of members is compared in the methods that have both. The methods disagree on it if two put it in opposite orders, each by more than any stated margin, and it's otherwise too close to tell if one is within that margin. Signs are counted likewise. A percentage is null where the mean size is within the margin. Agreement between methods doesn't show that they're right.", "quantities": [{"quantity": "the level above the valence band, in eV", "methods_and_checks": ["DFT, in supercells of 120 to 224 sites, with the screened hybrid HSE06, r²SCAN with 1/ε∞ of exact exchange (DD-r²SCAN), the middle-range hybrid HISS and plain r²SCAN. Each has its own band edges and its own curves, along the line between the two charges' minima. A small v is a vacancy. HSE06's levels passed their lab check, missing 55 measured ones, mostly in Si, Ge and GaN, by 0.13 eV on average (10% of the gap), while HISS's and r²SCAN's failed it. HSE06's differences within a host missed by 0.14 eV, nearly their own mean size, its only three in oxides were about 0.4 eV too shallow, and no gate oxide or silicon nitride was checked."], "members": [{"member": "v_C–H_i", "HSE06": 4.44, "DD-r²SCAN": 4.61, "HISS": 4.92, "r²SCAN": 3.88}, {"member": "B_C–H_i", "note": "Its own record has further notes. It's outside the gap in r²SCAN.", "HSE06": 5.02, "DD-r²SCAN": 5.21, "HISS": 5.58, "r²SCAN": 4.42}, {"member": "Al_C–H_i", "note": "Its own record has further notes.", "HSE06": 4.89, "DD-r²SCAN": 5.08, "HISS": 5.42, "r²SCAN": 4.31}], "agreement": {"margin": 0.03, "all methods": {"on_each_member's_sign": {"agree": 3, "disagree": 0}, "on_each_pair's_order": {"agree": 3, "disagree": 0}}, "DD-r²SCAN against HSE06": {"on_each_member's_sign": {"agree": 3, "disagree": 0}, "on_each_pair's_order": {"agree": 3, "disagree": 0}, "mean_difference": 0.183, "mean_absolute_difference_as_percent_of_the_mean_size": 3.8, "mean_absolute_difference_in_changes_between_members_as_percent_of_their_mean_size": 3.4}, "HISS against HSE06": {"on_each_member's_sign": {"agree": 3, "disagree": 0}, "on_each_pair's_order": {"agree": 3, "disagree": 0}, "mean_difference": 0.523, "mean_absolute_difference_as_percent_of_the_mean_size": 10.9, "mean_absolute_difference_in_changes_between_members_as_percent_of_their_mean_size": 13.8}, "r²SCAN against HSE06": {"on_each_member's_sign": {"agree": 3, "disagree": 0}, "on_each_pair's_order": {"agree": 3, "disagree": 0}, "mean_difference": -0.58, "mean_absolute_difference_as_percent_of_the_mean_size": 12.1, "mean_absolute_difference_in_changes_between_members_as_percent_of_their_mean_size": 6.9}}}, {"quantity": "the mean of the two charges' relaxation energies, in eV", "methods_and_checks": ["DFT, in supercells of 120 to 224 sites, with the screened hybrid HSE06, r²SCAN with 1/ε∞ of exact exchange (DD-r²SCAN), the middle-range hybrid HISS and plain r²SCAN. Each has its own band edges and its own curves, along the line between the two charges' minima. A small v is a vacancy. These missed their lab check: 20 in HSE06, mostly in GaN, were too large by 0.17 eV on average (53% of their mean), as an offset and not a factor, though changes within a host were good to 28%."], "members": [{"member": "v_C–H_i", "HSE06": 0.15, "DD-r²SCAN": 0.14, "HISS": 0.14, "r²SCAN": 0.13}, {"member": "B_C–H_i", "note": "Its own record has further notes.", "HSE06": 0.16, "DD-r²SCAN": 0.16, "HISS": 0.19, "r²SCAN": 0.13}, {"member": "Al_C–H_i", "note": "Its own record has further notes.", "HSE06": 0.22, "DD-r²SCAN": 0.22, "HISS": 0.25, "r²SCAN": 0.19}], "agreement": {"margin": 0.03, "all methods": {"on_each_member's_sign": {"agree": 3, "disagree": 0}, "on_each_pair's_order": {"agree": 2, "disagree": 0, "too_close_to_tell": 1}}, "DD-r²SCAN against HSE06": {"on_each_member's_sign": {"agree": 3, "disagree": 0}, "on_each_pair's_order": {"agree": 2, "disagree": 0, "too_close_to_tell": 1}, "mean_difference": -0.00333, "mean_absolute_difference_as_percent_of_the_mean_size": 1.9, "mean_absolute_difference_in_changes_between_members_as_percent_of_their_mean_size": 14.3}, "HISS against HSE06": {"on_each_member's_sign": {"agree": 3, "disagree": 0}, "on_each_pair's_order": {"agree": 2, "disagree": 0, "too_close_to_tell": 1}, "mean_difference": 0.0167, "mean_absolute_difference_as_percent_of_the_mean_size": 13.2, "mean_absolute_difference_in_changes_between_members_as_percent_of_their_mean_size": 57.1}, "r²SCAN against HSE06": {"on_each_member's_sign": {"agree": 3, "disagree": 0}, "on_each_pair's_order": {"agree": 2, "disagree": 0, "too_close_to_tell": 1}, "mean_difference": -0.0267, "mean_absolute_difference_as_percent_of_the_mean_size": 15.1, "mean_absolute_difference_in_changes_between_members_as_percent_of_their_mean_size": 14.3}}}, {"quantity": "the classical barrier to capturing an electron, in eV, where the level is in the gap and the curves give one under 2.5", "methods_and_checks": ["DFT, in supercells of 120 to 224 sites, with the screened hybrid HSE06, r²SCAN with 1/ε∞ of exact exchange (DD-r²SCAN), the middle-range hybrid HISS and plain r²SCAN. Each has its own band edges and its own curves, along the line between the two charges' minima. A small v is a vacancy. These missed their lab check: half of 16 in HSE06 were 0.12 to 2.3 eV where the measured activation energy is under 0.09, so a high one doesn't show that the real capture is slow."], "members": [{"member": "v_C–H_i", "note": "HSE06's, DD-r²SCAN's, HISS's and r²SCAN's rest on an extended curve."}, {"member": "B_C–H_i", "note": "Its own record has further notes.", "HSE06": 0.02, "DD-r²SCAN": 0.06, "HISS": 0.08}, {"member": "Al_C–H_i", "note": "Its own record has further notes.", "HSE06": 0.03, "DD-r²SCAN": 0.06, "HISS": 0.09, "r²SCAN": 0.03}]}]}